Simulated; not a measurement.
{"formula": "LiMgPd4Sn2", "space_group": "R-3m", "property": "orbital make-up of the electronic states", "method": {"name": "r²SCAN, with Löwdin's projections of the states", "program": "our DFT code", "known_error": "In our tests on 61 crystals, our DFT code and VASP agreed within 0.05 eV on a centre and 1 point on a share nine times in ten, but another choice of orbitals often changes a share by 10 to 60% of itself, and typically moves a centre by 0.1 eV, or by 0.3 for an early metal's d and 0.7 for a metal's p."}, "notes": ["Our DFT code projects the states on free atoms' orbitals, made orthogonal by Löwdin's method, and our own script averages over energy, so counts and shares are approximate.", "A shell's centre is the mean energy of the middle 80% of its filled states, over all its element's atoms, and its marks are the means around their 10% and 90% points. Its count includes its share of the bonds, so a formally empty shell has one too.", "Energies are from the Fermi level, and states are counted down to −12 eV, or −17 for Sn 5s and Sn 5p. A shell may have gaps between its marks, so its centre is a mean and needn't be a level. Weight in a distant band can pull a mark far out, and the centre too.", "Densities of states are of both spins, and are converged to about 5%, except beside narrow peaks and in dips. Those at the Fermi level are averaged over about 0.1 eV, so beside a steep edge they take in its tail.", "The rest of the states lies in shells that aren't named, such as most elements' outer s, or in no orbital, as between the atoms. Most metals' empty p shells aren't projected on, so their neighbours' counts and shares take in part of that weight.", "These states are calculated without spin–orbit coupling, which would split Sn 5p."], "values": {"filled_shells": {"Pd 4d": {"electrons_per_atom": 9.5, "centre_eV": -3.3, "lower_mark_eV": -4.8, "upper_mark_eV": -1.9}, "Sn 5s": {"electrons_per_atom": 1.4, "centre_eV": -8.24, "lower_mark_eV": -9.5, "upper_mark_eV": -2.6}, "Sn 5p": {"electrons_per_atom": 3.0, "centre_eV": -3.6, "lower_mark_eV": -5.7, "upper_mark_eV": -0.5}}, "states_at_the_fermi_level_per_eV_per_atom": 0.35, "mean_states_per_eV_per_atom_in_ranges_from_the_fermi_level": {"−1.5 to 0 eV": 0.37, "−0.3 to 0 eV": 0.36, "0 to 0.3 eV": 0.34, "0 to 1.5 eV": 0.28}, "shares_at_the_fermi_level_percent": {"Sn 5p": 40, "Pd 4d": 36, "Sn 5s": 6, "the rest": 19}, "states_at_the_fermi_level_per_eV_per_atom_of_its_element": {"Pd 4d": 0.25, "Sn 5s": 0.081, "Sn 5p": 0.56}}, "structure": {"cell": {"a": 4.507, "c": 22.114}, "sites": [["Li", "3a", 0, 0, 0], ["Mg", "3b", 0, 0, 0.5], ["Pd", "6c", 0, 0, 0.1259], ["Pd", "6c", 0, 0, 0.3761], ["Sn", "6c", 0, 0, 0.2527]], "relaxed_in": "r²SCAN", "starting_structure": "a calculated one from the Alexandria database"}, "ground_state": {"method": "r²SCAN", "program": "our DFT code", "energy_above_hull_meV_per_atom": 0, "magnetic_order": "none"}, "notes_on_the_results": {"notes": ["Within 1.5 eV of the Fermi level the density of states, per eV and atom and averaged over about 0.1 eV, is highest (0.63) at −0.85 eV. It stays above half of that from −1.03 to +0.42 eV. Within 1.5 eV of the Fermi level it is lowest (0.17) at −1.30 eV."]}, "run_times": {"this_property": ["Our DFT code, r²SCAN single point with density of states (8 atoms, 9×9×9 k-mesh, 17×17×17 k-mesh for the density of states): 38 s on 16 vCPUs (Intel Xeon)."]}}